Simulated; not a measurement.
{"formula": "HfZrSi2", "space_group": "Amm2", "property": "plasma frequency and Fermi velocity", "method": {"name": "r²SCAN", "program": "The DFT code and BoltzTraP2 26.3.1", "known_error": "In our tests on 28 metals, its plasma frequencies missed the measured ones by 13% in the median and were mostly too high, most of all in the magnets Fe and FeSn, at 1.7 and 2.6 times the measured."}, "notes": ["BoltzTraP2 interpolated the bands from 1283 irreducible k-points. The sums over the Fermi surface are at 300 K, without spin–orbit coupling. The plasma frequency is Drude's, unscreened. All electrons are taken to have one mean free path λ, which isn't calculated. Correlations that make electrons heavier are left out."], "values": {"plasma_frequency_eV": 3.72, "rms_fermi_velocity_1e5_m_per_s": 6.4, "resistivity_times_mean_free_path_1e-16_ohm_m2": 23.8, "lowest_plasma_frequency_eV": 3.46, "highest_plasma_frequency_eV": 4.01, "resistivity_times_mean_free_path_along_best_axis_1e-16_ohm_m2": 22.1, "resistivity_times_mean_free_path_along_worst_axis_1e-16_ohm_m2": 26.2}, "structure": {"cell": {"a": 3.743, "b": 3.732, "c": 9.871}, "sites": [["Hf", "2a", 0, 0, 0], ["Zr", "2b", 0.5, 0, 0.2911], ["Si", "2a", 0, 0, 0.7235], ["Si", "2b", 0.5, 0, 0.5668]], "relaxed_in": "r²SCAN", "starting_structure": "a calculated one from the Alexandria database"}, "ground_state": {"method": "r²SCAN", "program": "dft", "energy_above_hull_meV_per_atom": 3, "magnetic_order": "none"}, "notes_on_the_results": {"notes": ["The plasma frequency is 4.01 eV along a, 3.67 along c and 3.46 along b, with a root mean square of 3.72. On their own k-mesh, these sums have 0.22 states per eV and atom at the Fermi level.", "The resistivity times λ is 22.1 × 10⁻¹⁶ Ω m² along a, 23.5 along c and 26.2 along b, with a harmonic mean of 23.8."]}, "run_times": {"this_property": ["r²SCAN single point with band energies, 4 runs (4 atoms, 672 k-points): from 16 s (bands at 320 k-points) to 23 s (bands at 484 k-points) on 4 vCPUs (AMD EPYC), summing to 76 s.", "r²SCAN single point with band energies (4 atoms, 672 k-points, bands at 1,283 k-points): 15 s on 16 vCPUs (AMD EPYC).", "BoltzTraP2, band interpolation and Boltzmann transport, 3 runs (4 atoms, 4 bands): from 7 s (192 irreducible k-points) to 11 s (1,283 irreducible k-points) on 4 vCPUs (Intel Xeon), summing to 26 s.", "Together these used 11 vCPU-minutes."]}}